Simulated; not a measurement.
{"formula": "KHgCrF6", "space_group": "P-31c", "property": "magnetocrystalline anisotropy and orbital moments", "method": {"name": "r²SCAN with spin–orbit coupling, in the projected form, by second variation", "program": "dft", "known_error": "On insulators with first-row d³ or high-spin d⁵ ions in our tests, it missed the measured anisotropy by up to 0.35 meV per magnetic atom. On eight of those in the DFT code, second variation missed by up to 0.13 meV, which was half of that crystal's measured value, and gave the wrong sign for one with a tiny anisotropy. r²SCAN has no unique form for spins that can tilt. On 60 random magnets with small cells, in the DFT code but with older PAW data and coarser k-meshes, the spin–orbit part in its multicollinear form, which we trust less, differed from the projected form's by a median of 21%, and had the other sign for 6. In the projected form, second variation came within 10% of self-consistent runs for 56 of the 58 of those that had both."}, "notes": ["These values belong to the calculated collinear order, which may well not be the real one, and another order would have others.", "Spin–orbit coupling is added to the collinear state by second variation. In r²SCAN the spin moments within atomic spheres are Cr ±2.39 μB. This calculation leaves out the U, so its moments and gap differ from the ground state's. Without spin–orbit coupling, and on a rough k-mesh, the gap is about 2.1 eV.", "With so heavy an element, second variation can be a third off a self-consistent result.", "The anisotropy is for 0 K, and includes the dipolar energy. We haven't tested the orbital moments against measurements.", "The remaining notes are on the crystal's structure and ground state.", "In our tests on five chlorides and bromides, the gap in r²SCAN with a U was up to 1.5 eV too narrow. We have tested no fluoride, whose gap may be several eV too narrow.", "r²SCAN+U can choose the wrong magnetic order, or give one to a crystal that really has none."], "structure": {"cell": {"a": 5.745, "c": 10.56}, "sites": [["K", "2b", 0, 0, 0], ["Hg", "2c", "1/3", "2/3", 0.25], ["Cr", "2d", "2/3", "1/3", 0.25], ["F", "12i", 0.0514, 0.396, 0.6485]], "relaxed_in": "r²SCAN+U (U = 1 eV on Cr)", "starting_structure": "a calculated one from the Alexandria database"}, "values": {"anisotropy_constant_MJ_per_m3": 0.045, "anisotropy_energy_meV_per_magnetic_atom": 0.042, "easy_axis": "[−0.02 0 1]", "hard_axis": "[120]", "direction_is_clear_of_the_known_error": false, "orbital_moments_μB": {"spins along [−0.02 0 1]": {"Cr": -0.027}, "spins along [1 0 0.01]": {"Cr": -0.025}}}, "ground_state": {"method": "r²SCAN+U", "program": "dft", "energy_above_hull_meV_per_atom": 22, "magnetic_order": "antiferromagnetic"}, "notes_on_the_results": {"notes": ["In the calculated order, spins are opposed in 2/3 of the Cr–Cr pairs at 5.74 Å and in 1/3 at 6.24 Å. The real crystal's pattern can be another.", "The easiest direction comes out as [−0.02 0 1]. Spins along [1 0 0.01] cost 0.042 meV per magnetic atom more, and along [120], the hardest, 0.056. The barrier between the first two is K = 0.045 MJ/m³. K is less than semilocal functionals usually miss by in an insulator, so which direction is easier isn't settled. The order has less symmetry than the crystal, and this is for the domain whose spins are reversed by the shortest step along [110] and kept by that along a.", "In meV per magnetic atom, the energy along [1 0 0.01] less that along [−0.02 0 1] is made of +0.044 from spin–orbit coupling in second variation and −0.002 from the dipolar fields between the atoms (without a sample's shape). Half the change in each element's spin–orbit energy is K +0.000, Hg +0.005, Cr +0.038, F +0.002. That splits what two elements cause together equally between them, and would add up to the first part if second order were exact.", "Orbital moments are means over a site's atoms, projected on orthogonalised (Löwdin) atomic orbitals, in second variation, and positive where parallel to the atom's spin.", "The dipolar part is summed over the spin density of the run without spin–orbit coupling. It leaves out each atom's field on itself, taking an atom to be all the points that lie nearest to it. With touching spheres as the atoms, it would be +0.000 meV per magnetic atom, in place of −0.002.", "In its projected form, r²SCAN sees the spin density only along the direction that is being tested, so a tilt of the spins away from that direction has no exchange field.", "The finest k-mesh has 128 points, with a smearing of 0.05 eV. The directions are compared by their free energies at that smearing. The PAW data and the cutoff, of 627 eV, are the defaults of the DFT code."]}, "run_times": {"this_property": ["r²SCAN single point (36 atoms, 16 k-points, spin-polarised): 16 s on 8 vCPUs (Intel Xeon).", "NumPy and SciPy, dipolar sum over the spin density: 18 s on 8 vCPUs (Intel Xeon).", "r²SCAN single point with force-theorem magnetic anisotropy, continued from the converged state, 2 runs (36 atoms, 16 k-points, spin-polarised): 61 s and 2.9 min (128-point k-mesh for the non-self-consistent bands) on 8 vCPUs (Intel Xeon).", "Together these used 36 vCPU-minutes."]}}